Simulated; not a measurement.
{"formula": "ZrRu2RhB", "space_group": "P4/mmm", "property": "Bader charges", "method": {"name": "r²SCAN, with Bader's analysis of the density", "program": "our DFT code", "known_error": "In our tests on over 100 crystals, our DFT code's and VASP's mean charges of an element differed by 0.01 e in the median, and by about 0.3 e at most, in perchlorates, where our DFT code's match a calculation with all the electrons."}, "notes": ["A Bader charge is not an oxidation state: in a salt it's usually smaller, and in an alloy it also counts how the atoms share the space.", "Our own script averages the atoms' charges, and gives any maximum of the density on a bond between two like atoms of a non-metal or metalloid to those atoms.", "Electrons between the atoms, as in an electride, count as an atom's unless the density has a maximum there."], "values": {"mean_charges_e": {"Zr": 1.8, "Ru": -0.48, "Rh": -0.66, "B": -0.18}, "mean_basin_volumes_Å3": {"Zr": 12.7, "Ru": 16.7, "Rh": 16.7, "B": 6.2}}, "structure": {"cell": {"a": 4.123, "c": 4.059}, "sites": [["Zr", "1a", 0, 0, 0], ["Ru", "2e", 0, 0.5, 0.5], ["Rh", "1c", 0.5, 0.5, 0], ["B", "1d", 0.5, 0.5, 0.5]], "relaxed_in": "r²SCAN", "starting_structure": "a calculated one from the Alexandria database"}, "ground_state": {"method": "r²SCAN", "program": "our DFT code", "energy_above_hull_meV_per_atom": 18, "magnetic_order": "none"}, "run_times": {"this_property": ["Our DFT code, r²SCAN single point with Bader charges (5 atoms, 1,296 k-points): 19 s on 4 vCPUs (AMD EPYC)."]}}